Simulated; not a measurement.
{"formula": "NiP", "space_group": "Cmc2_1", "property": "surface energy and work function", "of": {"face": "(1 0 0)", "terminations": ["NiP, with Ni at 1.48 Å beneath it as cut", "Ni, with P at 0.14 Å beneath it as cut"]}, "method": {"name": "r²SCAN on a slab", "program": "dft", "known_error": "In our r²SCAN tests, work functions were 0.2 eV too low on average and up to 0.7 (37 faces of 16 crystals), and five elements' mean surface energies within 21% of measurement; compounds' are untested."}, "notes": ["The slab has no spin, so any moment that Ni would take up at the face is left out.", "The surface stress is rough: in our test on one face of a metal, it went from 0.8 to 1.9 N/m with the mesh and the thickness.", "The cut breaks 27.5 Ni–P (2.26 to 2.35 Å), 6.9 Ni–Ni (2.74 Å) and 6.9 P–P (2.48 Å) bonds per nm², for the two new faces together.", "The slab's two sides differ, so its energy and stress are their means, and any pair of numbers is in the order of the terminations.", "The slab is bare and stoichiometric. A learned potential (PET-OMat) chose its cut and starting positions, from which r²SCAN relaxed it, with its middle held. A reconstruction may have been missed, and no other thickness was tried."], "values": {"mean_surface_energy_J_per_m2": 0.94, "work_function_eV": [5.18, 5.17], "mean_tensile_surface_stress_averaged_over_directions_N_per_m": 0.3, "outer_atoms_move_out_from_slab_middle_A": [{"P": 0.02, "Ni": -0.38}, {"Ni": -0.59}]}, "structure": {"cell": {"a": 10.098, "b": 5.89, "c": 4.941}, "sites": [["Ni", "4a", 0, 0.0527, 0], ["Ni", "8b", 0.1463, 0.4437, 0.0303], ["P", "4a", 0, 0.3115, 0.3423], ["P", "8b", 0.1602, 0.1876, 0.6934]], "relaxed_in": "r²SCAN", "starting_structure": "a calculated one from the Materials Project", "slab": {"atoms": 36, "thickness_A": 15.1, "surface_cell": {"a": 4.94, "b": 5.89, "gamma": 90.0}}}, "ground_state": {"method": "r²SCAN", "program": "dft", "energy_above_hull_meV_per_atom": 45, "magnetic_order": "none"}, "notes_on_the_results": {"notes": ["Relaxing forms new Ni–P bonds of 2.16 Å in place of severed ones.", "Another cut of this face gives 1.0 J/m².", "The remaining notes are on the crystal's structure and ground state.", "Another structure of this formula, a measured one (COD 1537574) in space group Pbca, lies 28 meV per atom below the crystal."]}, "run_times": {"this_property": ["The learned potential PET-OMat, first guess at the structure, which DFT may not use (12 atoms): 8 s on 4 vCPUs (AMD EPYC).", "The learned potential PET-OMat, screening and relaxations of candidate slabs, 3 runs (at most 112 atoms): from 87 s (1 face) to 5.4 min (13 faces) on 16 vCPUs (AMD EPYC), summing to 9.5 min.", "r²SCAN relaxation in a fixed cell, 5 runs (36 atoms, cell with vacuum): from 41 s (56 k-points, 5 steps) to 2.1 min (49 k-points, 7 steps) on 16 vCPUs, summing to 6.2 min.", "r²SCAN single point, 8 runs: from 23 s (12 atoms, 1,400 k-points) to 87 s (36 atoms, 100 k-points, cell with vacuum) on 16 vCPUs (AMD EPYC), summing to 7.1 min.", "Together these used 6.1 vCPU-hours.", "These runs were for 5 cuts of its faces together."]}}